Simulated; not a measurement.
{"formula": "YCuTeS", "space_group": "P2_1/c", "property": "point defect", "of": {"defect": "Y vacancy"}, "method": {"name": "r²SCAN supercell at one k-point, searched from several starting structures in PBEsol, corrected for its size, and set against HSE06's band edges", "program": "VASP 6.6.1, with our DFT code for the band edges and the permittivity, and pydefect 0.10.1 for the correction"}, "notes": ["Charges from +1 to −3 were calculated, in a supercell of 48 atoms whose images lie 9.7 Å apart. There, at one mean-value k-point, away from Γ, VASP relaxed 45 defect structures with PBEsol, and then, with r²SCAN, the best at each charge that the defect held. A relaxation stops, often at its first step in the second functional, once it is predicted to gain under 4 meV more in the first or 8 meV in the second, and that gain is counted. One that runs out of steps may have up to 50 meV left. The size correction (after Kumagai and Oba) uses a static permittivity of 20 to 37 by axis.", "The band edges are HSE06's, by our DFT code, 1.1 eV apart. Aligned by the mean electrostatic potential, HSE06's valence-band top lies 0.40 eV below r²SCAN's, and its conduction-band bottom 0.03 eV above r²SCAN's, whose gap is 0.71 eV with the supercell's settings. These values leave out spin–orbit coupling, which narrows the ground state's gap by 0.10 eV. Unless it is said below, a deep level stays put while those edges move, so its depth changes by that edge's shift.", "Only the nearest neighbours are listed, so longer bonds may be left out.", "The remaining notes are on the crystal's structure and ground state.", "r²SCAN puts Cu's and Ag's filled d levels too high, so such a compound's gap is typically 0.6 to 1.1 eV too narrow, and can close.", "With spin–orbit coupling a gap in r²SCAN is usually too narrow, so it needn't be nearer the real one than the gap without."], "caution": "Some of these results are doubtful; see the notes after them.", "values": {"stable_charges": null, "transition_levels": null, "formation_energy_with_fermi_level_at_valence_band_top_eV": null, "formation_energy_with_fermi_level_in_mid_gap_eV": null}, "structure": {"cell": {"a": 6.309, "b": 7.42, "c": 7.441, "beta": 92.73}, "sites": [["Y", "4e", 0.1377, 0.0227, 0.2699], ["Cu", "4e", 0.4229, 0.6543, 0.4637], ["Te", "4e", 0.3791, 0.1115, 0.7242], ["S", "4e", 0.0774, 0.7322, 0.4993]], "relaxed_in": "r²SCAN", "starting_structure": "a guess, made by putting other elements into another crystal's structure, and relaxing or resizing it with learned potentials"}, "ground_state": {"method": "r²SCAN", "program": "our DFT code", "energy_above_hull_meV_per_atom": 35, "magnetic_order": "none"}, "notes_on_the_results": {"notes": ["The defect's levels aren't settled, since at a charge of +1 the whole cell rearranged. Started from the same rearrangement, the perfect supercell gains nothing that matters in PBEsol, so the rearrangement is the defect's own, and reaches too far for this cell.", "The study goes on without counting those runs of the defect, so none of the numbers below is settled. As the Fermi level rises through the gap, the defect's charge goes from 0 to −3. (0/−3) lies 0.12 eV above the valence-band top and 1.01 eV below the conduction-band bottom. It takes more than one electron at once, but there the charge −1 lies 0.02 eV higher and −2 lies 0.03 eV higher by a hydrogen-like estimate, so near that a negative U isn't shown. At a charge of 0 the hole has a wide orbital made of the band's own states, so that hole's energy is counted from the valence-band top, and moves with it from r²SCAN to HSE06.", "At a charge of −3, its 4 nearest S (at first 2.78 to 2.88 Å away) move about 0.1 Å outwards, its 2 nearest Te (at first 3.14 to 3.21 Å away) move about 0.05 Å outwards, and its nearest Cu (at first 3.25 Å away) moves about 0.05 Å inwards. At a charge of 0, with one unpaired electron and 41% of the atoms' spin on one Te, one Cu and one S, one Te atom nearby moves 1.6 Å towards the site, and then has 3 Cu at 2.53 to 2.73 Å and 1 Te at 3.04 Å.", "Formation energy, not settled: 1.40 eV with the Fermi level in mid-gap (2.73 eV at the valence-band top and −0.30 eV at the conduction-band bottom), under the conditions of growth that favour the defect most, with a chemical potential, counted from the element at 0 K, of −3.91 eV for Y, in equilibrium with elemental Cu, solid Cu₇Te₄ from OQMD, solid Y₂TeS₂ from the Materials Project and solid Y₂S₃ (structure by analogy). Where the energy is below zero, the defect would form until it had moved the Fermi level. These energies put the crystal 35 meV per atom above its competing phases of other formulas, so it is taken as level with them, which narrows the chemical potentials' range or fixes them.", "At a charge of +1 at least one starting structure didn't settle, or rearranged the whole cell, and is left out. At a charge of −1 or above, the vacancy's holes can bond the anions around it in many ways. So further starting structures brought those anions together, or moved one towards the empty site. The most promising new structures, if any, were also relaxed in r²SCAN, and count where it finds them clearly lower. A still lower one isn't ruled out.", "These further numbers aren't settled. Another state at a charge of +1 isn't counted, since the whole cell rearranged. If it is counted, then by r²SCAN's own states, at +1, 0, −1 and −3, the uncounted state at a charge of +1 misses being stable by 0.01 eV."], "on_the_method": {"known_error": "This sort of defect wasn't checked systematically, but donors' levels deeper than 0.1 eV were 0.4 eV from measured ones on average, and anion vacancies' 0.6 eV; formation energies were 0.5 eV off for Schottky and Frenkel pairs, nearly all in halides, and a like calculation of neutral oxygen vacancies was 0.8 eV off."}}, "run_times": {"this_property": ["Our DFT code, r²SCAN single point (16 atoms, 36 k-points): 15 s on 4 vCPUs (Intel Xeon).", "Our DFT code, HSE06 single point with band energies (16 atoms, 54 k-points, bands at 1 k-point): 4.4 min on 16 vCPUs (AMD EPYC).", "Our DFT code, HSE06 single point (16 atoms, 54 k-points): 3.6 min on 16 vCPUs (AMD EPYC).", "Our DFT code, r²SCAN single point with band energies (16 atoms, 54 k-points, bands at 4 k-points): 19 s on 4 vCPUs (Intel Xeon).", "Our DFT code, r²SCAN DFPT Γ-point phonons, permittivity and Born charges with their ground state (16 atoms, 108 k-points, 441-point k-mesh for the density and further k-points of its own for the field's response): 6.4 min on 16 vCPUs (AMD EPYC).", "pydefect, finite-size charge corrections, 48 runs: 2 to 3 s each on 4 vCPUs, summing to 2.1 min.", "Its runs, timed or not, include those on the perfect crystal, and any on an element, but not those behind its hull of competing phases."]}}